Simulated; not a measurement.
{"formula": "BiSc2OsO8", "space_group": "Cmmm", "property": "relaxed structure and formation energy", "method": {"name": "r²SCAN", "program": "dft", "known_error": "On oxides and halides in our tests, it missed measured formation enthalpies by 0.07 eV per atom and volumes by 1% on average. Its competing phases and elements may have used any of our builds. Put on one zero, their energies agreed within 0.13 meV per atom in nine of ten, but about one magnetic run in fifty ended in another state."}, "notes": ["A learned potential took the relaxation's first steps, and DFT finished it. No distortion of lower symmetry was looked for, except any that an order of spins or orbitals brings, so the crystal may be unstable against one.", "The values with spin–orbit coupling rest on a further run, with no atom moved and the spins started along c. All the others leave it out. In our tests on four compounds of Pb, formation energies lay 0.12 eV per atom below measured enthalpies on average without the coupling, and 0.03 below with it.", "The hull is built from a list of measured and predicted phases of these elements, in the same method. Most of those were relaxed by a learned potential and then loosely by DFT, which in a few left the potential's cell as it was.", "In our tests the cohesive energies of 22 transition metals missed by 0.4 eV per atom on average, and a compound carries its elements' errors in proportion.", "Without spin–orbit coupling, which lowers free atoms of Tl, Pb, Bi and Po, the cohesive energy is too high.", "A label such as O1 counts that element's sites, in the structure's order.", "Our list of phases has no other structure of this formula, so none was compared.", "Its gap is called direct or indirect in the zone of the magnetic cell, which is twice as large as the crystal's primitive cell and folds its bands.", "The magnetic orders were compared without spin–orbit coupling, which is strong on Os, and can change which is lowest.", "r²SCAN can choose the wrong magnetic order, or give one to a crystal that really has none."], "caution": "Some of these results are doubtful; see the notes after them.", "structure": {"cell": {"a": 6.715, "b": 6.807, "c": 6.479}, "sites": [["Bi", "2a", 0, 0, 0], ["Sc", "4l", 0, 0.5, 0.2505], ["Os", "2d", 0, 0, 0.5], ["O", "4g", 0.3152, 0, 0], ["O", "4h", 0.2815, 0, 0.5], ["O", "8n", 0, 0.1904, 0.2763]], "relaxed_in": "r²SCAN", "before_relaxation": {"source": "a calculated one from the Alexandria database", "space_group": "Cmmm", "cell": {"a": 6.846, "b": 6.869, "c": 6.6}, "sites": [["Bi", "2a", 0, 0, 0], ["Sc", "4l", 0, 0.5, 0.248], ["Os", "2d", 0, 0, 0.5], ["O", "4g", 0.3207, 0, 0], ["O", "4h", 0.2789, 0, 0.5], ["O", "8n", 0, 0.1922, 0.285]]}}, "values": {"formation_energy_eV_per_atom": -2.229, "energy_above_hull_meV_per_atom": 56, "cohesive_energy_eV_per_atom": 5.66, "band_gap_eV": 0.2, "gap_is_direct": false, "least_direct_gap_eV": 0.28, "density_g_per_cm3": 6.92, "volume_Å3_per_atom": 12.34, "magnetic_order": "antiferromagnetic", "kind_of_order_is_decided_in_this_method": true, "net_moment_μB_per_formula_unit": 0.0, "formation_energy_with_spin_orbit_eV_per_atom": -2.194, "band_gap_with_spin_orbit_eV": 0.22, "dimensions_of_bonding": 3, "is_polar": false, "nearest_neighbours_Å": {"Os–O": 1.89, "Sc–O": 2.04, "Bi–O": 2.12}, "neighbours": {"Bi": "6 O (2 at 2.12 and 4 at 2.21 Å) [BiO₆ octahedron, angles 72 to 108°]", "Sc": "6 O (2 at 2.04, 2 at 2.11 and 2 at 2.18 Å) [ScO₆ octahedron, angles 75 to 100°]", "Os": "6 O (2 at 1.89 and 4 at 1.94 Å) [OsO₆ octahedron, angles 84 to 96°]", "O1": "2 Sc at 2.04 Å and 1 Bi at 2.12 Å", "O2": "1 Os at 1.89 Å and 2 Sc at 2.18 Å", "O3": "1 Os at 1.94 Å, 1 Sc at 2.11 Å and 1 Bi at 2.21 Å"}, "shortest_distances_of_other_pairs_Å": {"Sc–Sc": 3.23, "Bi–Os": 3.24, "Sc–Os": 3.73, "Bi–Sc": 3.73}, "lowest_mixture_of_other_formulas": [{"formula": "Sc2O3", "space_group": "Ia-3", "share_of_atoms": 0.417, "formation_energy_eV_per_atom": -3.857, "structure_is_from": "the Materials Project"}, {"formula": "Bi2OsO6", "space_group": "Pca2_1", "share_of_atoms": 0.375, "formation_energy_eV_per_atom": -1.238, "structure_is_by_analogy": true}, {"formula": "OsO4", "space_group": "C2/c", "share_of_atoms": 0.208, "formation_energy_eV_per_atom": -1.023, "structure_is_from": "the Materials Project"}], "energy_above_that_mixture_meV_per_atom": 56}, "notes_on_the_results": {"notes": ["Through its 6 O, Bi shares edges with 2 Os, and corners with 8 Sc. Through its 6 O, Sc shares edges with 2 Sc, and corners with 4 Bi and 4 Os. Through its 6 O, Os shares edges with 2 Bi, and corners with 8 Sc.", "The formation energy is relative to rhombohedral Bi, hcp Sc (ferromagnetic in r²SCAN, unlike the real metal; the moments lower that metal by about 40 meV per Sc atom), hcp Os and O₂ molecules.", "Spin–orbit coupling changes the gap by at most a third, and on average narrows the direct gaps by under a third of the least one, so the bands are taken not to be inverted by it.", "Without a U, the gap in r²SCAN of a compound with moments on an open d shell can be several times too narrow."]}, "run_times": {"relaxation_and_ground_state": ["The learned potential PET-MAD, first guess at the structure, which DFT may not use (12 atoms): 9 s on 4 vCPUs (Intel Xeon).", "r²SCAN single point, 6 runs (12 atoms): from 14 s (192 k-points, light settings) to 30 s (192 k-points, spin-polarised, light settings) on 4 vCPUs (Intel Xeon), summing to 2.0 min.", "r²SCAN single point, 8 runs (spin-polarised): from 10 s (24 atoms, 96 k-points, light settings) to 31 s (24 atoms, 384 k-points) on 16 vCPUs (Intel Xeon), summing to 2.4 min.", "r²SCAN relaxation, 3 runs (spin-polarised): from 20 s (24 atoms, 128 k-points, 6 steps) to 35 s (12 atoms, 768 k-points, 6 steps) on 16 vCPUs (Intel Xeon), summing to 76 s.", "r²SCAN single point with band energies, 3 runs (24 atoms, spin-polarised): from 11 s (48 k-points, bands at 13 k-points) to 58 s (384 k-points, bands at 95 k-points) on 16 vCPUs (Intel Xeon), summing to 1.7 min.", "r²SCAN+SOC single point with band energies, 2 runs (24 atoms, 48 k-points): 50 s (bands at 13 k-points) and 76 s (with a search for the band edges over many further k-points) on 16 vCPUs (Intel Xeon).", "Together these used 2.1 vCPU-hours."]}}